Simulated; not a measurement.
{"defect": "a dangling bond on Si, backed by three Si", "passivant": "H", "place": "0.7 Å into the Si from interface 2, the lower (001) face of Si under HfO₂", "stack": "HfO₂ on Si(001)", "series": ["one dangling bond's passivants (at H124, a dangling bond on Si, backed by three Si) in a stack of HfO₂ on Si(001), by the passivant", "H on the dangling bonds in a stack of HfO₂ on Si(001)"], "model": "The clean cell has 237 atoms and is 10.9 × 10.9 Å in the plane. It repeats 17 Å of Si and 14 Å of amorphous HfO₂, with no vacuum. The cell is a periodic stack of 17 Å of Si(001), at its own r²SCAN lattice in the plane, and 14 Å of amorphous HfO₂, of about 10.0 g/cm³. The channel's two faces have 24 Si–O and 4 Si–H bonds, and 2 Si–Si between their own atoms. The film has just enough oxygen to close every shell. The learned potentials NEP89 and PET-MAD melted the film and cooled it over about 160 ps, with restraints that kept the faces' chosen bonds, the layers and a small dipole, and kept it from crystallising. It was chosen from several such quenches for a clean gap and a weak field in the channel, in r²SCAN. r²SCAN made and undid 24 defects in it, to let it settle, and relaxed its atoms and its period. A real interface has many local structures, and this is only one model.", "method": "Plane-wave PAW DFT in our DFT code, with waves that fade out about a cutoff of 510 eV and end at 561, the one k-point (¼, ¼, ¼) and 0.01 eV of Gaussian smearing. The meta-GGA r²SCAN and the screened hybrid HSE06 each relaxed all the atoms, at a fixed lattice. The learned potential PET-MAD, which knows no charge, relaxed 9 starts of the bare defect and 13 with the passivant, and proposed their forms. Rough neutral single points, and then the relaxed states' orbitals, suggested which charges could be stable with the Fermi level between about -1.6 and 2.7 eV on HSE06's scale below. No charge past ±4 was tried, nor past ±2 in a cell that differs from the clean one only by an O atom or an added H. r²SCAN relaxed the likeliest forms, and any that were built by rule, with the charge +1, 0 or −1 when bare and 0 with the passivant. In each charge that the passivated one held, it also relaxed any new form among the lowest two that another learned potential found from those forms and 32 or more distortions. HSE06 relaxed the lowest of them, and further starts. Each charge's lowest state was then solved again with a free spin and a search for lower electronic states. A charge counts only if it stays at the defect, and its periodic images are removed by this study's own solution of Komsa and Pasquarello's model for layered dielectrics. The single points are only of the charges that HSE06 holds. So small a cell can't show a shallow level. A layer's band edges are calculated apart, in the same functional on a k-mesh, and lined up by the potential at its inner atoms. They are the bulk material's, and lack a thin layer's confinement, though a monolayer's are those of the lone sheet. A crystal's have r²SCAN's shift from spin–orbit coupling, which nothing else has, and a glass's lie in the tails of its bands. No energy has vibrations or temperature.", "known_errors": "Against 10 measured activation energies of H₂'s reaction with dangling bonds and of the H's loss, with zero-point terms, HSE06 was 0.35 eV off on average (16% of their size). That missed our marks, but beat predicting no change between like cases. The others' mean misses were: HISS 0.36 eV (17%), r²SCAN 0.39 eV (18%). At the Si and Ge of a channel, its barriers counted from H₂ in the gas were on average 0.33 eV too low (21%), and its energies to free an H atom 0.48 eV too high (18%). Some of the measured barriers count from H₂ dissolved in the oxide, which could move that first error by 0.1 eV (6%) either way. Those are all in Si, SiGe, SiC or SiO₂, and no other material's, passivant's or step's energy was checked. r²SCAN's anharmonic X–H stretches were on average 2.6% from 12 measured ones, some of them on free surfaces. That failed our check, as it did no better between like cases than predicting no change. Against 10 measured levels of dangling bonds at Si and SiC under SiO₂, HSE06 was 0.58 eV off on average (28% of the gap). That failed our check, as it did no better between like cases than predicting no change. On Si its +1/0 levels were on average 0.31 eV too low (28%), and its 0/−1 levels 0.13 eV too high (12%). On SiC those of a C adatom over a second-layer C, which may not be the measured centre, were 2.01 eV too high (62%). Against 46 measured levels of main-group defects in bulk crystals, placed in the middle of such stacks' channels, HSE06 gave a value for 43, and was 0.13 eV off on average (7% of the gap). That missed our marks, but beat predicting no change between like cases. Against 24 measured levels of transition metals placed likewise, HSE06 was 0.18 eV off on average (13% of the gap). That passed our check. Against 9 measured levels in insulators, which are less surely assigned, HSE06 gave a value for 7, and was 0.54 eV off on average (8% of the insulator's calculated gap), mostly too low. That missed our marks, but beat predicting no change between like cases. Against 36 measured valence offsets at insulators, HSE06 was 0.73 eV off on average (36% of their size), mostly too low. That missed our marks, but beat predicting no change between like cases. HSE06's isotropic hyperfine couplings were a median of 22% from 9 measured ones. That missed our marks, but beat predicting no change between like cases. This stack's HSE06 barrier for holes from Si into amorphous HfO₂, as a mean over its interfaces, is 0.20 eV (8%) under the median of 6 laboratories' measurements, which span 0.6 eV. This stack's HSE06 barrier for electrons from the valence edge of Si into amorphous HfO₂, as a mean over its interfaces, is 0.07 eV (2%) under one laboratory's measurement. A 4×4 k-mesh moved r²SCAN's formation energies of seven defects by up to 0.03 eV (about 1%) in a stack on Si that is 12 Å wide, and a Si vacancy's by 0.18 eV (about 5%) in one of 11 Å. The search for forms had one round unless the method says two, and it can miss a lower one, above all in a glass. After one round, a harder search put some charge over 0.1 eV lower in r²SCAN in 18 of 70 random defects, by 0.55 eV on average (19% of those formation energies) and up to 1.3. After two, a third round did so in 8 of 50 others, by 0.47 eV on average (23% of those formation energies) and up to 1.0. A state with fewer than two unpaired electrons had our DFT code's light search for lower electronic states, and its standard one lowered none of 180 such states. In 139 defects, VASP's r²SCAN levels on the same structures differed by 0.02 eV on average (0.8% of the first layer's HSE06 gap). In 73 cases drawn at random, a wider search from another seed found a passivated form over 0.1 eV lower in r²SCAN for 21, by up to 3.44 eV (74% of its binding energy). In 69 cases, VASP's r²SCAN binding energy on the same structures differed by 0.03 eV on average (0.5%).", "notes": ["The passivated site is the clean stack's own, which was built round this H.", "In each charge the search preferred forms in which the passivant stays as a cap on that atom. One with other bonds can be lower.", "The lone interstitial: In HSE06's charge +1 it brings the new bonds Si36–H238 and Si43–H238. In HSE06's charge −1 it brings the new bond Si55–H238.", "Bare: At a level outside the gap of Si, one of the two charges would in time give its carrier to those bands. It stays at the defect here, since this thin cell's gap is wider or its own atoms hold it.", "With the passivant: No other charge was run, as no form had an orbital at the defect that could take one in that range. This cell can't show a shallow level.", "With the passivant: The defect may have further levels in its own layer's wider gap, since a charge whose orbital lies in the bands of Si can't be kept on it here."], "conventions": "Edges, levels and orbitals count from each functional's own valence edge of Si, where that layer comes nearest to the bare defect, though a lone interstitial inside that layer counts from the edge at its own place. A built-in field makes that edge vary with depth, which moves any energy that changes the charge. A binding energy is what it takes to remove the passivant, and a reaction energy is negative where passivation gives energy off. An energy at an edge or at mid-gap has the Fermi level there in Si, and each defect in its lowest held charge. Atoms keep their numbers in the clean stack, added ones follow those, and z runs across the layers. Each near atom is at its periodic image nearest the defect, so a bond may cross the cell's edge. An IAO charge is an atom's charge in our DFT code's intrinsic atomic orbitals.", "band_edges_eV": {"HSE06": {"Si": {"valence": 0.0, "conduction": 1.13}, "amorphous HfO₂": {"valence": -2.86, "conduction": 2.69}}, "HISS": {"Si": {"valence": 0.0, "conduction": 1.41}, "amorphous HfO₂": {"valence": -3.22, "conduction": 3.13}}, "TASK": {"Si": {"valence": 0.0, "conduction": 1.0}, "amorphous HfO₂": {"valence": -2.6, "conduction": 2.71}}, "r²SCAN": {"Si": {"valence": 0.0, "conduction": 0.76}, "amorphous HfO₂": {"valence": -2.33, "conduction": 2.11}}, "G₀W₀ from HSE06, in the bulk crystal, on HSE06's scale, with no like correction to the defect's levels": {"known_error": "G₀W₀'s edges aren't shown to be better than the hybrids'. It has no vertex terms or vibrations, its gap of Si is 1.41 eV, or 26% over the 1.12 measured at room temperature, and a start from r²SCAN made seven crystals' gaps 6 to 15% narrower.", "Si": {"valence": -0.55, "conduction": 0.86}}}, "binding_energy_eV": {"against a free H atom": {"with both in charge 0": {"HSE06": 3.42, "HISS": 3.5, "r²SCAN": 3.44}, "at the valence edge": {"HSE06": 3.42, "HISS": 3.47, "r²SCAN": 3.29}, "at mid-gap": {"HSE06": 2.91, "HISS": 3.1, "r²SCAN": 2.91}, "at the conduction edge": {"HSE06": 2.35, "HISS": 2.4, "r²SCAN": 2.53}}, "against interstitial H, as found at one place 7.9 Å into the Si": {"at the valence edge, where HSE06 gives that the charge +1": {"HSE06": 1.99, "r²SCAN": 2.01}, "at mid-gap, where HSE06 gives that the charge +1": {"HSE06": 2.04, "r²SCAN": 2.01}, "at the conduction edge, where HSE06 gives that the charge −1": {"HSE06": 1.4, "r²SCAN": 1.63}}}, "reaction_energy_at_mid-gap_eV": {"exchanging atoms with H₂ molecules": {"HSE06": -0.65, "HISS": -0.84, "r²SCAN": -0.58}}, "effect on the gap of Si": {"bare, it has a deep level in the gap; with the passivant, it is neutral across the gap": ["HSE06", "HISS"], "bare, it has the charge −1 across the gap, as a fixed charge or an ionised acceptor; with the passivant, it is neutral across the gap": ["r²SCAN"]}, "lowest_held_charges_as_the_Fermi_level_rises_through_that_gap": {"bare": {"HSE06": ["0", "−1"], "HISS": ["+1", "0", "−1"], "TASK": ["−1"], "r²SCAN": ["−1"]}, "passivated": {"HSE06": ["0"], "HISS": ["0"], "r²SCAN": ["0"]}}, "charge_transition_levels_eV": {"bare": {"+1/0": {"HSE06": -0.11, "HISS": 0.03, "TASK": -0.63, "r²SCAN": -0.42}, "0/−1": {"HSE06": 0.05, "HISS": 0.3, "TASK": -0.27, "r²SCAN": -0.15}}, "passivated": "No deep level was found."}, "agreement_of_the_functionals": {"spread_of_the_binding_energy_at_mid-gap": "0.19 eV, or 7% of HSE06's binding energy", "all_give_the_reaction_with_the_elements_one_sign": true, "all_give_one_effect_on_the_gap": false}, "bare_at_mid-gap_in_HSE06": [{"charge": "−1", "net_spin_moment_mu_B": 0, "atoms": [{"atom": "Si6", "bonds_angstrom": {"Si13": 2.354, "Si7": 2.422, "Si14": 2.428, "Hf169": 3.15}, "bond_angles_degrees": [94.8, 96.6, 100.1, 100.3, 104.0, 154.0], "iao_charge": -0.39, "iao_charge_in_the_clean_stack": 0.05}], "new_bonds_angstrom": {"Si6–Hf169": 3.15}, "largest_move_of_a_host_atom_angstrom": {"within 5 Å": 0.42, "beyond": 0.15}, "localised_orbitals": [{"eV": -0.51, "spin": "both", "filling": 1.0, "share_on_the_near_atoms": 0.55, "largest_shares": {"Si6": 0.22, "Si7": 0.06, "Si13": 0.05, "Si21": 0.04}}], "included_correction_for_periodic_images_eV": 0.03}], "passivated_in_HSE06": [{"charge": "0", "net_spin_moment_mu_B": 0, "atoms": [{"atom": "Si6", "bonds_angstrom": {"H124": 1.531, "Si13": 2.33, "Si14": 2.356, "Si7": 2.409}, "bond_angles_degrees": [104.4, 105.5, 109.4, 109.4, 111.0, 116.7], "iao_charge": 0.05, "iao_charge_in_the_clean_stack": 0.05}, {"atom": "H124", "bonds_angstrom": {"Si6": 1.531}, "iao_charge": -0.13, "iao_charge_in_the_clean_stack": -0.13}], "distances_across_the_defect_angstrom": {"Si6–H124": 1.53}, "largest_move_of_a_host_atom_angstrom": {"within 5 Å": 0.0, "beyond": 0.0}, "included_correction_for_periodic_images_eV": 0.0, "near_atoms_angstrom": {"Si6": [-0.11, 0.17, 0.74], "H124": [0.11, -0.17, -0.74], "Si13": [-1.02, -1.67, 1.84], "Si7": [-1.72, 1.96, 0.71], "Si14": [1.75, 1.02, 1.91], "O125": [-1.79, 2.38, -0.85], "Hf169": [-1.51, -1.31, -2.39], "O137": [0.67, 1.85, -2.92], "O225": [-0.04, -0.78, -3.63], "O121": [2.62, 2.64, -0.75], "O158": [-2.42, 0.47, -2.89], "O123": [-2.71, -2.48, -1.0], "O152": [-0.22, -2.92, -2.48], "Si5": [-2.18, -3.18, 0.42], "Hf147": [-1.3, 2.41, -2.77], "Si21": [-2.34, -0.35, 3.26], "Si24": [0.49, 2.47, 3.27], "Si10": [-3.58, 1.09, 1.91], "Si15": [-0.86, 3.79, 1.87]}}], "hydrogen's_vibrations_in_r²SCAN": {"charge": "0", "stretches_with_only_that_bond's_atoms_moving_per_cm": [{"bond": "Si6–H124", "length_angstrom": 1.533, "with_H": {"harmonic": 1931, "anharmonic_fundamental": 1857}, "with_D": {"harmonic": 1389, "anharmonic_fundamental": 1350}}], "harmonic_modes_of_its_H_with_all_other_atoms_held_per_cm": [595, 636, 1903], "their_zero_point_energy_eV": {"H": 0.194, "D": 0.137}}, "run_times": ["r²SCAN relaxation in our DFT code, 37 runs (236 to 238 atoms): 109 to 728 s each on 16 vCPUs (AMD EPYC, Intel Xeon).", "search of the defect's forms with the learned potential PET-MAD, 4 runs (236 to 238 atoms): 213 to 354 s each on 16 vCPUs (AMD EPYC, Intel Xeon).", "r²SCAN single point with a search for lower states in our DFT code, 8 runs (236 to 238 atoms): 208 to 1,078 s each on 16 vCPUs (AMD EPYC, Intel Xeon).", "r²SCAN rough single points on the proposed forms in our DFT code, 8 runs (236 to 238 atoms): 82 to 216 s each on 16 vCPUs (AMD EPYC, Intel Xeon).", "HSE06 relaxation in our DFT code (237 atoms): 712 s on 16 vCPUs (AMD EPYC).", "HSE06 single point with a search for lower states in our DFT code, 4 runs (236 to 237 atoms): 941 to 1,194 s each on 32 vCPUs (AMD EPYC).", "HSE06 relaxation in our DFT code, 8 runs (236 to 238 atoms): 20 to 39 s each on one H200.", "HSE06 relaxation in our DFT code, 2 runs (236 to 237 atoms): 19 to 22 s each on one H100.", "HISS single point with a search for lower states in our DFT code, 2 runs (236 atoms): 73 to 99 s each on one H200.", "HISS single point with a search for lower states in our DFT code (237 atoms): 1,365 s on 32 vCPUs (AMD EPYC).", "HISS single point with a search for lower states in our DFT code, 2 runs (236 to 237 atoms): 78 to 79 s each on one H100.", "TASK single point with a search for lower states in our DFT code, 4 runs (236 to 237 atoms): 240 to 563 s each on 16 vCPUs (AMD EPYC).", "relaxations with a learned potential, and not DFT, 7 runs (237 to 238 atoms): 5 to 11 s each on one shared H100.", "HSE06 single point with a search for lower states in our DFT code (237 atoms): 61 s on one H100.", "r²SCAN displacements of hydrogen in our DFT code (237 atoms): 817 s on 16 vCPUs (Intel Xeon 6975P-C).", "HSE06 single point with a search for lower states in our DFT code, 3 runs (238 atoms): 57 to 67 s each on one H200."]}